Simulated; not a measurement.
{"formula": "MgTa2Ni9", "space_group": "P4/mmm", "property": "electric field gradients and quadrupole couplings", "method": {"name": "r²SCAN", "program": "our DFT code", "known_error": "In our tests on 74 crystals, 83 quadrupole couplings of various elements lay typically 10% from the measured ones, and within 25% four times in five, though small ones can be far off."}, "notes": ["The gradients are for atoms at rest. Vzz is the tensor's principal value of largest size. A coupling is the size of eQVzz/h, for the isotope's tabulated quadrupole moment Q (Stone, IAEA, INDC(NDS)-0833, 2021). A site's number counts its element's sites in the structure's order.", "Spin–orbit coupling is left out, which can move the gradients at and beside Ta. In our tests it moved some heavy elements' by next to nothing, and Bi's in Bi₂Se₃ by over half.", "The gradient at Ni1, Ni2, Ni3 and Ni4 is less sure than the known error says. In our repeats of gradients over 0.3 × 10²¹ V/m² that passed our other checks, our DFT code's and VASP's sizes differed by over a quarter at 17 of 48 sites of Ni and 12 of 44 of Ir, against 4% of all others."], "caution": "Some of these results are doubtful; see the notes after them.", "values": {"sites": {"Mg": {"Vzz_1e21_V_per_m2": 0.01}, "Ta": {"Vzz_1e21_V_per_m2": 1.2, "asymmetry": 0.0, "isotope": "181Ta", "quadrupole_coupling_size_MHz": 91.9, "highest_NQR_line_MHz": 19.7}, "Ni1": {"Vzz_1e21_V_per_m2": -1.61, "asymmetry": 0.0, "isotope": "61Ni", "quadrupole_coupling_size_MHz": 6.29, "highest_NQR_line_MHz": 3.15}, "Ni2": {"Vzz_1e21_V_per_m2": -2.78, "asymmetry": 0.18, "isotope": "61Ni", "quadrupole_coupling_size_MHz": 10.9, "highest_NQR_line_MHz": 5.48}, "Ni3": {"Vzz_1e21_V_per_m2": -3.31, "asymmetry": 0.0, "isotope": "61Ni", "quadrupole_coupling_size_MHz": 13.0, "highest_NQR_line_MHz": 6.49}, "Ni4": {"Vzz_1e21_V_per_m2": -3.21, "asymmetry": 0.26, "isotope": "61Ni", "quadrupole_coupling_size_MHz": 12.6, "highest_NQR_line_MHz": 6.35}}}, "structure": {"cell": {"a": 3.632, "c": 10.818}, "sites": [["Mg", "1a", 0, 0, 0], ["Ta", "2g", 0, 0, 0.3269], ["Ni", "1c", 0.5, 0.5, 0], ["Ni", "2e", 0, 0.5, 0.5], ["Ni", "2h", 0.5, 0.5, 0.3362], ["Ni", "4i", 0, 0.5, 0.1694]], "relaxed_in": "r²SCAN", "starting_structure": "a calculated one from the Alexandria database"}, "ground_state": {"method": "r²SCAN", "program": "our DFT code", "energy_above_hull_meV_per_atom": 6, "magnetic_order": "none"}, "notes_on_the_results": {"notes": ["At Ta, Ni1, Ni2, Ni3 and Ni4, a coarser mesh of k-points may change the gradient by up to a quarter, or by 0.04 × 10²¹ V/m² where it is small.", "At Mg the asymmetry comes out as 0.00, with Vzz along c, and 25Mg's coupling and highest NQR line as 0.057 and 0.017 MHz. Only Vzz is given as a value, and it shows only that the gradient is near zero, since in a metal so small a one may be mostly the k-mesh's noise."]}, "run_times": {"this_property": ["Our DFT code, r²SCAN single point with electric field gradients (12 atoms, 1,296 k-points): 20 s on 16 vCPUs (AMD EPYC).", "Our DFT code, r²SCAN single point with electric field gradients (12 atoms, 588 k-points): 32 s on 4 vCPUs (AMD EPYC).", "Together these used 7.5 vCPU-minutes."]}}